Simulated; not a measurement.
{"formula": "LaY4Cu5", "space_group": "P4/mmm", "property": "Bader charges", "method": {"name": "r²SCAN, with Bader's analysis of the density", "program": "our DFT code", "known_error": "In our tests on over 100 crystals, our DFT code's and VASP's mean charges of an element differed by 0.01 e in the median, and by about 0.3 e at most, in perchlorates, where our DFT code's match a calculation with all the electrons."}, "notes": ["Sites are numbered by element in the order of the structure's list, and are given only where an element's atoms differ by 0.05 e or more.", "A Bader charge is not an oxidation state: in a salt it's usually smaller, and in an alloy it also counts how the atoms share the space.", "Our own script averages the atoms' charges, and gives any maximum of the density on a bond between two like atoms of a non-metal or metalloid to those atoms.", "Electrons between the atoms, as in an electride, count as an atom's unless the density has a maximum there."], "structure": {"cell": {"a": 3.489, "c": 17.577}, "sites": [["La", "1a", 0, 0, 0], ["Y", "2g", 0, 0, 0.2062], ["Y", "2g", 0, 0, 0.4021], ["Cu", "1d", 0.5, 0.5, 0.5], ["Cu", "2h", 0.5, 0.5, 0.1144], ["Cu", "2h", 0.5, 0.5, 0.3035]], "relaxed_in": "r²SCAN", "starting_structure": "a calculated one from the Alexandria database"}, "values": {"mean_charges_e": {"La": 1.13, "Y": 1.51, "Cu": -1.44}, "charges_of_unlike_sites_e": {"Cu1": -1.5, "Cu2": -1.34, "Cu3": -1.49}, "mean_basin_volumes_Å3": {"La": 24.0, "Y": 16.7, "Cu": 24.6}}, "ground_state": {"method": "r²SCAN", "program": "our DFT code", "energy_above_hull_meV_per_atom": 30, "magnetic_order": "none"}, "run_times": {"this_property": ["Our DFT code, r²SCAN single point with Bader charges (10 atoms, 392 k-points): 41 s on 4 vCPUs (AMD EPYC)."]}}